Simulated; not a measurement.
{"formula": "CaFeTa2N4", "space_group": "Cmcm", "property": "Bader charges", "method": {"name": "r²SCAN, with Bader's analysis of the density", "program": "our DFT code", "known_error": "In our tests on over 100 crystals, our DFT code's and VASP's mean charges of an element differed by 0.01 e in the median, and by about 0.3 e at most, in perchlorates, where our DFT code's match a calculation with all the electrons."}, "notes": ["Sites are numbered by element in the order of the structure's list, and are given only where an element's atoms differ by 0.05 e or more.", "A Bader charge is not an oxidation state: in a salt it's usually smaller, and in an alloy it also counts how the atoms share the space.", "Our own script averages the atoms' charges, and gives any maximum of the density on a bond between two like atoms of a non-metal or metalloid to those atoms.", "Electrons between the atoms, as in an electride, count as an atom's unless the density has a maximum there.", "The values leave out spin–orbit coupling.", "The remaining notes are on the crystal's structure and ground state.", "r²SCAN can give a metal moments that are too large, or that the real one lacks, and can choose the wrong order.", "r²SCAN puts the magnetic metals Cr, Fe and Co too low in energy beside many of their compounds, so this crystal's energy above the hull may be too high."], "caution": "The crystal's structure or ground state is in some doubt; see the notes after the results.", "structure": {"cell": {"a": 3.097, "b": 10.681, "c": 10.786}, "sites": [["Ca", "4c", 0, 0.1093, 0.25], ["Fe", "4c", 0, 0.8426, 0.25], ["Ta", "8f", 0, 0.3694, 0.0534], ["N", "4a", 0, 0, 0], ["N", "4c", 0, 0.4447, 0.25], ["N", "8f", 0, 0.2705, 0.6088]], "relaxed_in": "r²SCAN", "starting_structure": "a calculated one from the Alexandria database"}, "values": {"mean_charges_e": {"Ca": 1.47, "Fe": 0.77, "Ta": 2.28, "N": -1.7}, "charges_of_unlike_sites_e": {"N1": -1.77, "N2": -1.62, "N3": -1.71}, "mean_basin_volumes_Å3": {"Ca": 10.9, "Fe": 9.0, "Ta": 10.5, "N": 12.0}}, "ground_state": {"method": "r²SCAN", "program": "our DFT code", "energy_above_hull_meV_per_atom": 123, "magnetic_order": "antiferromagnetic"}, "notes_on_the_results": {"notes": ["The remaining notes are on the crystal's structure and ground state.", "In its magnetic order, a distortion shifts atoms by up to 0.01 Å, which is averaged out in the structure that is given.", "The ground state's bands, in r²SCAN, touch or overlap only slightly, and that functional can close a real gap."]}, "run_times": {"this_property": ["Our DFT code, r²SCAN single point with Bader charges (32 atoms, 320 k-points, spin-polarised): 88 s on 16 vCPUs (AMD EPYC)."]}}